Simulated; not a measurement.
{"formula": "IrAu2Zn3", "space_group": "Cmmm", "property": "Mössbauer parameters", "of": {"nucleus": "197Au"}, "method": {"name": "r²SCAN", "program": "dft", "known_error": "Those of linear gold(I) were 11 to 38% too small, and those of square-planar gold(III) up to 1.9 mm/s off, most of all where the measured one is near zero."}, "notes": ["Spin–orbit coupling is left out, which can move the gradients at and beside Ir and Au. In our tests it moved some heavy elements' by next to nothing, and Bi's in Bi₂Se₃ by over half."], "caution": "Some of these results are doubtful; see the notes after them.", "values": {"sites": {"Au1": {"isomer_shift_mm_per_s": null, "quadrupole_splitting_mm_per_s": 2.75, "Vzz_1e21_V_per_m2": 25.8, "asymmetry": 0.18, "Vzz_axis": "along c"}, "Au2": {"isomer_shift_mm_per_s": null, "quadrupole_splitting_mm_per_s": 1.58, "Vzz_1e21_V_per_m2": 14.9, "asymmetry": 0.11, "Vzz_axis": "along c"}, "Au3": {"isomer_shift_mm_per_s": null, "quadrupole_splitting_mm_per_s": 0.76, "Vzz_1e21_V_per_m2": 7.11, "asymmetry": 0.25, "Vzz_axis": "along c"}}}, "structure": {"cell": {"a": 4.088, "b": 12.294, "c": 7.124}, "sites": [["Ir", "4i", 0, 0.3357, 0], ["Au", "2a", 0, 0, 0], ["Au", "2d", 0, 0, 0.5], ["Au", "4j", 0, 0.3353, 0.5], ["Zn", "4l", 0, 0.5, 0.2382], ["Zn", "8n", 0, 0.1726, 0.2331]], "relaxed_in": "r²SCAN", "starting_structure": "a calculated one from the Alexandria database"}, "ground_state": {"method": "r²SCAN", "program": "dft", "energy_above_hull_meV_per_atom": 12, "magnetic_order": "none"}, "notes_on_the_results": {"notes": ["The parameters are for atoms at rest. Velocities are for the γ ray of 77.3 keV. The splitting has the sign of eQVzz, for the ground level's tabulated quadrupole moment Q of +547 mb (Stone, IAEA, INDC(NDS)-0833, 2021). A site's number counts its element's sites in the structure's order.", "At Au1 the isomer shift comes out as +2.07 mm/s.", "At Au2 the isomer shift comes out as +1.99 mm/s.", "At Au3 the isomer shift comes out as +1.27 mm/s.", "At Au3, a coarser mesh of k-points changes the quadrupole splitting by 0.04 mm/s.", "By Löwdin's projections in the DFT code, Au1's d orbitals hold 9.71 electrons, and dxy + dx²−y² − (dxz + dyz)/2 − dz² is −0.06, with z along the axis of Vzz; Au2's d orbitals hold 9.78 electrons, and dxy + dx²−y² − (dxz + dyz)/2 − dz² is −0.02, with z along the axis of Vzz; Au3's d orbitals hold 9.78 electrons, and dxy + dx²−y² − (dxz + dyz)/2 − dz² is −0.02, with z along the axis of Vzz. These counts move charge from anions to cations, so they compare only between sites with like neighbours, and to about 0.03 electron. A positive imbalance makes Vzz more positive, but uneven p orbitals, which aren't counted, often outweigh it.", "The isomer shift is against a source in Pt, from the density at the nucleus by a straight line that is fitted to the measured shifts of 12 sites. It misses those by nearly a fifth of their range, so the shift isn't given as a value."]}, "run_times": {"this_property": ["r²SCAN single point with electric field gradients (12 atoms, 1,120 k-points): 1.7 min on 4 vCPUs (Intel Xeon).", "r²SCAN single point with electric field gradients on a coarser k-mesh as a check (12 atoms, 480 k-points): 26 s on 4 vCPUs (Intel Xeon).", "r²SCAN single point (12 atoms, 480 k-points): 46 s on 4 vCPUs (AMD EPYC).", "Together these used 11 vCPU-minutes."]}}